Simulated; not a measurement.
{"formula": "LiBa3OsO6", "space_group": "R-3c", "property": "relaxed structure and formation energy", "method": {"name": "r²SCAN", "program": "dft", "known_error": "On oxides and halides in our tests, it missed measured formation enthalpies by 0.07 eV per atom and volumes by 1% on average. Its competing phases and elements may have used any of our builds. Put on one zero, their energies agreed within 0.13 meV per atom in nine of ten, but about one magnetic run in fifty ended in another state."}, "notes": ["A learned potential took the relaxation's first steps, and DFT finished it. No distortion of lower symmetry was looked for, except any that an order of spins or orbitals brings, so the crystal may be unstable against one.", "The values with spin–orbit coupling rest on a further run, with no atom moved and the spins started along c. All the others leave it out.", "The hull is built from a list of measured and predicted phases of these elements, in the same method. Most of those were relaxed by a learned potential and then loosely by DFT, which in a few left the potential's cell as it was.", "In our tests the cohesive energies of 22 transition metals missed by 0.4 eV per atom on average, and a compound carries its elements' errors in proportion.", "The formation energy is relative to bcc Li, bcc Ba, hcp Os and O₂ molecules.", "Our list of phases has no other structure of this formula, so none was compared.", "With spin–orbit coupling a gap in r²SCAN is usually too narrow, so it needn't be nearer the real one than the gap without.", "The magnetic orders were compared without spin–orbit coupling, which is strong on Os, and can change which is lowest.", "r²SCAN can choose the wrong magnetic order, or give one to a crystal that really has none."], "caution": "Some of these results are doubtful; see the notes after them.", "values": {"formation_energy_eV_per_atom": -2.392, "energy_above_hull_meV_per_atom": 0, "cohesive_energy_eV_per_atom": 5.38, "band_gap_eV": 1.54, "gap_is_direct": true, "least_direct_gap_eV": 1.54, "density_g_per_cm3": 6.81, "volume_Å3_per_atom": 15.63, "magnetic_order": "antiferromagnetic", "kind_of_order_is_decided_in_this_method": true, "net_moment_μB_per_formula_unit": 0.0, "formation_energy_with_spin_orbit_eV_per_atom": -2.393, "band_gap_with_spin_orbit_eV": 1.2, "dimensions_of_bonding": 3, "is_polar": false, "nearest_neighbours_Å": {"Os–O": 1.99, "Li–O": 2.31, "Ba–O": 2.64}, "neighbours": {"Li": "6 O at 2.31 Å [distorted LiO₆ trigonal prism]", "Ba": "8 O at 2.64 to 2.92 Å", "Os": "6 O at 1.99 Å [OsO₆ octahedron]", "O": "1 Os at 1.99 Å, 1 Li at 2.31 Å and 4 Ba at 2.64 to 2.92 Å"}, "shortest_distances_of_other_pairs_Å": {"Li–Os": 2.87, "Ba–Os": 3.43, "Li–Ba": 3.62, "Ba–Ba": 3.81}, "lowest_mixture_of_other_formulas": [{"formula": "Ba5Os2O10", "space_group": "Cc", "share_of_atoms": 0.773, "formation_energy_eV_per_atom": -2.366, "structure_is_by_analogy": true}, {"formula": "Li2O", "space_group": "Fm-3m", "share_of_atoms": 0.136, "formation_energy_eV_per_atom": -1.982, "structure_is_from": "the Materials Project"}, {"formula": "BaO", "space_group": "Fm-3m", "share_of_atoms": 0.091, "formation_energy_eV_per_atom": -2.759, "structure_is_from": "the Materials Project"}], "energy_above_that_mixture_meV_per_atom": -43}, "structure": {"cell": {"a": 10.186, "c": 11.483}, "sites": [["Li", "6a", 0, 0, 0.25], ["Ba", "18e", 0.3552, 0, 0.25], ["Os", "6b", 0, 0, 0], ["O", "36f", 0.0168, 0.1636, 0.3961]], "relaxed_in": "r²SCAN", "before_relaxation": {"source": "a guess, made by putting other elements into another crystal's structure, and relaxing or resizing it with learned potentials", "space_group": "R-3c", "cell": {"a": 10.131, "c": 11.469}, "sites": [["Li", "6a", 0, 0, 0.25], ["Ba", "18e", 0.3559, 0, 0.25], ["Os", "6b", 0, 0, 0], ["O", "36f", 0.0154, 0.1625, 0.3961]]}}, "notes_on_the_results": {"notes": ["Through its 6 O, Li shares faces with 2 Os, edges with 9 Ba, and corners with 6 Ba. Through its 8 O, Ba shares faces with 4 Ba and 2 Os, edges with 3 Li and 4 Ba, and corners with 2 Li, 4 Ba and 2 Os. Through its 6 O, Os shares faces with 2 Li and 6 Ba, and corners with 6 Ba.", "The relaxed crystal is itself among the listed phases, one built by analogy with a form of LiCa₃OsO₆.", "The band gap is direct, at the zone-boundary point k = (0.5, 0, 0.5). The valence bands are as high at a point near k = (0.25, 0.75, 0.2), to within 0.01 eV. Here k is in the reciprocal axes of the conventional cell.", "Without a U, the gap in r²SCAN of a compound with moments on an open d shell can be several times too narrow."]}, "run_times": {"relaxation_and_ground_state": ["The learned potential PET-MAD, first guess at the structure, which DFT may not use (22 atoms): 7 s on 4 vCPUs (AMD EPYC).", "r²SCAN single point, 4 runs (22 atoms): from 8 s (54 k-points, light settings) to 16 s (4×4×4 k-mesh, spin-polarised, light settings) on 4 vCPUs (Intel Xeon), summing to 54 s.", "r²SCAN single point, 7 runs (spin-polarised): from 4 s (22 atoms, 54 k-points, light settings) to 28 s (44 atoms, 32 k-points, light settings) on 16 vCPUs, summing to 75 s.", "r²SCAN relaxation (22 atoms, 54 k-points, spin-polarised, 5 steps): 7 s on 16 vCPUs (AMD EPYC).", "r²SCAN single point with band energies, 3 runs (22 atoms, spin-polarised): from 9 s (3×3×3 k-mesh, bands at 9 k-points) to 14 s (128 k-points, bands at 26 k-points) on 16 vCPUs, summing to 33 s.", "r²SCAN+SOC single point with band energies, 2 runs (22 atoms, 3×3×3 k-mesh): 20 s (with a search for the band edges over many further k-points) and 21 s (bands at 9 k-points) on 16 vCPUs (Intel Xeon).", "Together these used 46 vCPU-minutes."]}}